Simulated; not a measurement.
{"formula": "In0.633Sc0.367N", "space_group": "P6_3mc", "property": "random alloy", "of": {"alloy": "In1-xScxN", "x": 0.367}, "method": {"name": "r²SCAN on a special quasirandom cell of 120 atoms, at 0 K and without the entropy of mixing; the gap is HSE06's without spin–orbit coupling, self-consistent on one k-point, plus what a dense mesh adds in the end members, and with degenerate band edges averaged", "program": "The DFT code, and icet 4.0 for the arrangement", "known_error": "In our tests on 14 alloys of tetrahedral semiconductors, the gap (with spin–orbit coupling, where that was calculated) was on average 0.2 eV narrower than the measured one (mostly at low temperature)."}, "notes": ["The distances are means over each shared site's 4 nearest atoms.", "The formation energy is relative to hcp Sc (ferromagnetic in r²SCAN, unlike the real metal; the moments lower it by about 40 meV per atom), tetragonal In and N₂ molecules.", "Our list of phases has no other structure of this formula, so none was compared."], "values": {"band_gap_eV": 2.18, "band_gap_with_spin_orbit_eV": 2.18, "gap_type": "direct", "valence_top_at": "Γ", "conduction_bottom_at": "Γ", "bowing_at_this_x_eV": null, "end_members_gaps_in_this_structure_eV": {"InN": 0.67}, "mixing_energy_meV_per_atom": 67.4, "interaction_parameter_eV_per_shared_site": 0.581, "formation_energy_eV_per_atom": -0.751, "density_g_per_cm3": 5.67, "volume_Å3_per_atom": 15.11, "volume_above_vegards_law_percent": 1.8, "mean_nearest_neighbour_distances_Å": {"In–N": 2.16, "Sc–N": 2.11}}, "structure": {"cell": {"a": 3.538, "c": 5.576}, "sites": [[{"In": 0.633, "Sc": 0.367}, "2b", "1/3", "2/3", 0], ["N", "2b", "1/3", "2/3", 0.3856]], "relaxed_in": "r²SCAN", "starting_structure": "one between the relaxed InN and ScN, both begun in the structure of InN, which is a measured one from the Crystallography Open Database"}, "ground_state": {"method": "r²SCAN", "program": "dft", "energy_above_hull_meV_per_atom": 111}, "notes_on_the_results": {"notes": ["The bowing has no value, since the end members' structures differ too much. Taken as they stand, the gaps would give −1.98 eV.", "That figure is of the gap at Γ, which is 0.67 eV in InN and 3.54 in ScN.", "In the form that it relaxes to, ScN has a gap of 1.48 eV.", "ScN relaxes far from this structure, into space group P6_3/mmc, and the mixing energy and Vegard's law are taken from that form.", "Among measured and predicted phases the hull is of InN (P6_3mc) and ScN (Fm-3m), and lies 44 meV per atom below those end members.", "The structure is the supercell's average, in InN's symmetry, and the atoms lie up to 0.11 Å from its sites. A learned potential took the relaxation's first steps, and DFT finished it."]}, "run_times": {"this_property": ["r²SCAN single point, 10 runs (4 atoms): from 1 s (900 k-points) to 13 s (144 k-points, spin-polarised) on 4 vCPUs, summing to 40 s.", "r²SCAN relaxation, 6 runs (4 atoms): from 2 s (448 k-points, 2 steps) to 20 s (75 k-points, 12 steps) on 4 vCPUs, summing to 52 s.", "r²SCAN relaxation, 2 runs: 10 s (4 atoms, 4,332 k-points, 2 steps) and 11 min (120 atoms, 2×2×2 k-mesh, 5 steps) on 16 vCPUs.", "r²SCAN single point with band energies, 6 runs (4 atoms): from 1 s (567 k-points, bands at 6 k-points) to 9 s (847 k-points, bands at 300 k-points) on 4 vCPUs, summing to 19 s.", "r²SCAN single point with band energies (120 atoms, 1 k-point, bands at 1 k-point): 64 s on 16 vCPUs (AMD EPYC).", "The learned potential PET-MAD, first guess at the structure, which DFT may not use (4 atoms): 13 s on 4 vCPUs (Intel Xeon).", "The learned potential PET-MAD, relaxations of the shaken end members, with the choice of their supercell (120 atoms): 42 s on 4 vCPUs (Intel Xeon).", "HSE06 single point with band energies, 4 runs (4 atoms, bands at 2 k-points): from 10 s (384 k-points) to 20 s (320 k-points) on 16 vCPUs, summing to 63 s.", "icet and the learned potential PET-MAD, search for a special quasirandom structure, and its relaxation to start DFT from (120 atoms): 80 s on 4 vCPUs (AMD EPYC).", "r²SCAN+SOC single point with band energies, 2 runs (4 atoms, 30 k-points, bands at 2 k-points): 4 to 6 s each on 4 vCPUs (AMD EPYC).", "HSE06 single point with unfolded bands (120 atoms, 1 k-point, bands at 1 k-point): 18 min on 16 vCPUs (Intel Xeon).", "Together these used 8.8 vCPU-hours.", "Its runs, timed or not, include those on its pure end members."]}}